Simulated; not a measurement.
{"stack_from_the_bottom_up": "TaC(001) | Rh(111)", "subject": "The electrical resistance and the adhesion of a clean, sharp join of two conductors, as at the floor of a via in a chip's wiring.", "series": ["Sharp joins with TaC(001) (what changes is the other conductor, and with it the match of the lattices)", "Sharp joins with Rh(111) (what changes is the other conductor, and with it the match of the lattices)"], "method": {"structure": "Plane-wave PAW r²SCAN in our DFT code, at 0 K, with a smooth cutoff centred on 450 eV and no spin–orbit coupling. The slab has 55 atoms and 31 Å², with vacuum beyond it and a dipole correction. Its crystals share one plane lattice, at which each bulk was relaxed along the normal. Each lead's outer planes keep that bulk's spacing, and the upper ones move as one block. The rest was relaxed with 28 k-points in the plane and 0.2 eV of Gaussian smearing, without spin.", "search": "The learned potentials PET-MAD-XS and PET-MAD proposed forms, in 360 relaxations and short anneals. Those varied each crystal's translation and twin, and the number of each lead's atoms at its face (by whole formula units), which come from or go to its bulk. 2 of 2 independent searches ended within 0.01 J/m² of PET-MAD's lowest. r²SCAN relaxed 3 forms, and the lowest that kept both leads' crystals whole is given. The faces, their terminations and orientation, and the repeat were chosen, and not searched. The interfaces were kept sharp, so mixing and reaction weren't tried.", "resistance": "Landauer transmission at zero bias between two semi-infinite perfect crystals, from plane-wave PAW DFT in our DFT code, in r²SCAN, PBEsol, LAK (the meta-GGA of Lebeda, Aschebrock and Kümmel) and PBEsol+SOC (with spin–orbit coupling), all on one structure. The junction's potential comes from a slab of 110 atoms, with about 15 Å or more of each crystal, k-points that span 38 Å or more, a Gaussian smearing of 0.1 eV and no search for lower electronic states. Each crystal's potential comes from a bulk run of its own. The plane waves fade out smoothly around 450 eV in r²SCAN, 390 eV in PBEsol, 570 eV in LAK and 390 eV in PBEsol+SOC. The conductance per area, G, is averaged over the electrons' energies at 300 K, with the atoms at rest, and is summed over 156 inequivalent k-points in r²SCAN, on a fixed mesh of 22×14. With G₁ and G₂ the perfect crystals' ballistic conductances, the specific resistance is 1/G − (1/G₁ + 1/G₂)/2, a formula that takes the arriving electrons' directions to be randomised. 1 fΩ m² is 10⁻¹⁵ Ω m².", "adhesion": "The work of adhesion parts two materials. A bare lead is left with a perfect, pure face, for which any atoms come from or go to its bulk. Each half keeps the stack's plane lattice, and was shaken and relaxed by r²SCAN, with no search for reconstructions. The energies are single points with 58 k-points and 0.15 eV of smearing, extrapolated to none, each with a search for lower electronic states, which tries other magnetic orders in r²SCAN only. PBEsol and RPBE use r²SCAN's structures, scaled evenly to their own mean volume of the two leads."}, "checks_and_errors": {"resistance": "This method missed its lab check. On sharp joins of 27 pairs of elemental metals, the main method differed from the resistances measured in cold, mostly sputtered multilayers by a factor of 1.8 on average, with 16 too high, and several off by over threefold. A magnet counted by a quarter of the sum of its two spins' resistances. Without the 4 pairs that mix most in those samples the mean factor was 1.6. Where two pairs' measurements differ by over 75%, it ordered them rightly 83% of the time. Through a layer of h-BN it was many orders of magnitude under the one measurement, whose transferred sheet may not have been in clean contact. We found no usable measurement for a conducting liner, a residue or a compound's join. As a second code, SIESTA with TBtrans repeated 88 of our smaller junctions in PBEsol, on the same structures and by the same formula. Of those, 53 had a liner or residue, and 81 were drawn at random. It gave no result on 2 more. It hadn't finished 2 more. Our DFT code's whole resistance differed from SIESTA's by a median 1.9%, and by at most 17%.", "adhesion": "Works of adhesion missed our lab check, on 12 similar pairs, nearly all with Cu. Clean cells at 0 K differed from the measurements, most of which were made hot, by 99% of their size on average (10 too high).", "our_tests_of_these_stacks": "In 12 stacks, longer leads with refined k-points moved the resistance by under 4%, but by 9% through graphene. In eight, denser k-points moved the work by under 1%. Relaxing 4 Å more of each lead moved the work by up to 3%, and the resistance by up to 4% in six joins and by 5, 9 and 21% through three crystalline films. In 12 joins drawn at random, a search of twice the effort from another seed found a form over 0.01 J/m² lower once, by 0.02 J/m². Another orientation can change both values far more. ", "limits": "A real join is often rough, mixed or contaminated. A small repeat has no widely spaced misfit dislocations, and fixes the crystals' orientation and strain."}, "layers_in_r²SCAN": {"lower TaC": {"crystal": "rock salt", "surface_cells": 3, "principal_strains_in_the_plane_percent": [2.2, 0.2], "strain_along_the_normal_percent": -0.4}, "upper Rh": {"crystal": "fcc", "surface_cells": 5, "principal_strains_in_the_plane_percent": [-0.2, -2.1], "strain_along_the_normal_percent": 0.6, "least_angle_between_its_closest_rows_of_metal_atoms_and_those_of_the_crystal_below_deg": 14}, "atoms_added_to_the_lower_and_the_upper_lead's_perfect_face": [0, 0]}, "resistance": {"by_method": {"r²SCAN": {"specific_resistance_fOhm_m2": 1.33, "conductance_per_fOhm_m2": 0.4798, "perfect_crystal's_ballistic_conductance_per_fOhm_m2": {"lower TaC": 0.941, "upper Rh": 2.25}, "percent_of_channels_reflected": {"lower TaC": 49.0, "upper Rh": 78.7}, "percent_that_must_reflect_for_want_of_a_channel_at_the_same_wavevector_of_this_cell": {"lower TaC": 0.0, "upper Rh": 58.0}, "change_in_the_resistance_on_every_other_k_point_percent": -0.7}, "PBEsol": {"specific_resistance_fOhm_m2": 1.29, "conductance_per_fOhm_m2": 0.4877, "perfect_crystal's_ballistic_conductance_per_fOhm_m2": {"lower TaC": 0.935, "upper Rh": 2.23}, "percent_of_channels_reflected": {"lower TaC": 47.8, "upper Rh": 78.2}, "percent_that_must_reflect_for_want_of_a_channel_at_the_same_wavevector_of_this_cell": {"lower TaC": 0.0, "upper Rh": 58.0}, "change_in_the_resistance_on_every_other_k_point_percent": -1.0}, "LAK": {"specific_resistance_fOhm_m2": 1.35, "conductance_per_fOhm_m2": 0.4779, "perfect_crystal's_ballistic_conductance_per_fOhm_m2": {"lower TaC": 0.95, "upper Rh": 2.27}, "percent_of_channels_reflected": {"lower TaC": 49.7, "upper Rh": 78.9}, "percent_that_must_reflect_for_want_of_a_channel_at_the_same_wavevector_of_this_cell": {"lower TaC": 0.0, "upper Rh": 58.0}, "change_in_the_resistance_on_every_other_k_point_percent": -1.5}, "PBEsol+SOC": {"specific_resistance_fOhm_m2": 1.31, "conductance_per_fOhm_m2": 0.4805, "perfect_crystal's_ballistic_conductance_per_fOhm_m2": {"lower TaC": 0.93, "upper Rh": 2.18}, "percent_of_channels_reflected": {"lower TaC": 48.4, "upper Rh": 78.0}, "percent_that_must_reflect_for_want_of_a_channel_at_the_same_wavevector_of_this_cell": {"lower TaC": 0.0, "upper Rh": 58.0}, "change_in_the_resistance_on_every_other_k_point_percent": -0.9}}, "range_across_methods_as_percent_of_their_mean": 4.1, "what_it_adds_to_a_via_of_10_by_10_nm_in_r²SCAN_ohm": 13.3, "specific_resistance_if_the_join_scattered_every_electron_at_random_from_r²SCAN's_leads_fOhm_m2": 0.753}, "adhesion": {"lower TaC | upper Rh": {"work_of_adhesion_J_m2": {"r²SCAN": 3.06, "PBEsol": 3.36, "RPBE": 2.43}, "work_functions_of_the_parted_faces_in_r²SCAN_eV": {"lower half": 3.59, "upper half": 5.17}}}, "the_last_work_in_two_codes_by_r²SCAN_on_the_relaxation's_k_points_J_m2": {"VASP": 3.11, "our DFT code": 3.08}, "with_copper_for_comparison": {"TaC(001) | Cu(111)": {"specific_resistance_fOhm_m2": {"r²SCAN": 1.37, "PBEsol": 1.37, "LAK": 1.36, "PBEsol+SOC": 1.38}, "work_of_adhesion_J_m2": {"r²SCAN": 1.91, "PBEsol": 2.16, "RPBE": 1.34}}, "Cu(111) | Rh(111)": {"specific_resistance_fOhm_m2": {"r²SCAN": 0.422, "PBEsol": 0.427, "LAK": 0.418}, "work_of_adhesion_J_m2": {"r²SCAN": 3.27, "PBEsol": 3.48, "RPBE": 2.46}}}, "bonds_and_charges_in_r²SCAN": {"lower TaC | upper Rh": {"spacing_of_the_two_first_layers_A": 2.22, "their_ranges_of_heights_A": [0.15, 0.49], "pairs_of_the_two_materials": {"C-Rh": {"shortest_A": 2.05, "within_2.62_A": {"per_nm2": 9.8, "mean_A": 2.15}}, "Ta-Rh": {"shortest_A": 2.58, "within_3.44_A": {"per_nm2": 32.7, "mean_A": 2.84}}}, "atoms_at_the_interface": {"lower TaC": {"C": {"atoms": 3, "mean_bader_charge_e": -1.72, "mean_hirshfeld_moment_muB": 0.0}, "Ta": {"atoms": 3, "mean_bader_charge_e": 1.95, "mean_hirshfeld_moment_muB": 0.0}}, "upper Rh": {"Rh": {"atoms": 5, "mean_bader_charge_e": -0.12, "mean_hirshfeld_moment_muB": 0.0}}}}, "the leads' deeper relaxed planes": {"lower TaC": {"C": {"atoms": 6, "mean_bader_charge_e": -2.0, "mean_hirshfeld_moment_muB": 0.0}, "Ta": {"atoms": 6, "mean_bader_charge_e": 2.0, "mean_hirshfeld_moment_muB": 0.0}}, "upper Rh": {"Rh": {"atoms": 10, "mean_bader_charge_e": -0.01, "mean_hirshfeld_moment_muB": -0.06}}}, "net_bader_charge_e_per_nm2": {"lower TaC": 2.2, "upper Rh": -2.2}}, "notes": ["r²SCAN found moments of up to 0.4 μB in the stack and 0.4 μB in the upper half, counting the slab's far faces. The other methods' single points lost them, so those moments may be an artefact of r²SCAN."], "structure": {"about": "The relaxed slab. Its first 12 atoms and its next 10 are perfect crystal, which the lower and the upper lead continue.", "cell_A": [[4.5583, 0.0, 0.0], [-2.2792, 6.7057, 0.0], [0.0, 0.0, 33.0]], "atoms_A": [["C", 2.279, 0.0, 8.722], ["C", 0.0, 2.235, 8.722], ["C", 2.279, 4.47, 8.722], ["Ta", 0.0, 0.0, 8.722], ["Ta", 2.279, 2.235, 8.722], ["Ta", 0.0, 4.47, 8.722], ["C", 0.0, 0.0, 6.5], ["C", 2.279, 2.235, 6.5], ["C", 0.0, 4.47, 6.5], ["Ta", 2.279, 0.0, 6.5], ["Ta", 0.0, 2.235, 6.5], ["Ta", 2.279, 4.47, 6.5], ["Rh", 0.418, 6.262, 24.289], ["Rh", 2.697, 4.921, 24.289], ["Rh", 0.418, 3.58, 24.289], ["Rh", 2.697, 2.239, 24.289], ["Rh", 0.418, 0.898, 24.289], ["Rh", -1.112, 6.262, 26.497], ["Rh", 1.167, 4.921, 26.497], ["Rh", -1.112, 3.58, 26.497], ["Rh", 1.167, 2.239, 26.497], ["Rh", 3.447, 0.898, 26.497], ["C", 4.536, 0.016, 15.432], ["C", 2.296, 2.233, 15.33], ["C", -0.022, 4.451, 15.429], ["Ta", 2.231, 0.013, 15.353], ["Ta", -0.026, 2.234, 15.286], ["Ta", 2.232, 4.455, 15.352], ["C", 2.268, -0.005, 13.162], ["C", -0.011, 2.234, 13.13], ["C", 2.269, 4.473, 13.162], ["Ta", 2.272, 6.686, 13.15], ["Ta", 2.275, 2.234, 13.141], ["Ta", -0.007, 4.488, 13.15], ["C", -0.004, 0.003, 10.949], ["C", 2.273, 2.235, 10.944], ["C", -0.004, 4.467, 10.949], ["Ta", 2.276, -0.006, 10.922], ["Ta", -0.005, 2.235, 10.912], ["Ta", 2.276, 4.476, 10.922], ["Rh", 0.422, 6.252, 17.842], ["Rh", 2.7, 4.929, 17.842], ["Rh", 0.39, 3.676, 17.447], ["Rh", 2.659, 2.238, 17.349], ["Rh", 0.391, 0.799, 17.449], ["Rh", -1.081, 6.285, 19.963], ["Rh", 1.198, 4.897, 19.962], ["Rh", -1.081, 3.556, 19.875], ["Rh", 1.184, 2.238, 19.764], ["Rh", 3.477, 0.921, 19.874], ["Rh", 1.958, 6.27, 22.118], ["Rh", -0.321, 4.914, 22.119], ["Rh", 1.955, 3.564, 22.106], ["Rh", -0.327, 2.24, 22.075], ["Rh", 1.955, 0.915, 22.105]]}, "run_times": ["r²SCAN relaxation of a bulk crystal, in our DFT code (2 atoms): 11 s on 16 vCPUs (Intel Xeon).", "r²SCAN relaxation of a bulk crystal, in our DFT code (1 atoms): 4 s on 8 vCPUs (AMD EPYC).", "r²SCAN relaxation of the bulk crystals on their common plane lattice, in our DFT code (2 atoms): 23 s on 16 vCPUs (AMD EPYC).", "search for the stack's forms with the learned potentials PET-MAD-XS and PET-MAD, 2 runs (55 atoms): 158 to 257 s each on 16 vCPUs (AMD EPYC, Intel Xeon).", "r²SCAN relaxation of the stack, in our DFT code, 3 runs (54 to 55 atoms): 244 to 527 s each on 16 vCPUs (Intel Xeon).", "r²SCAN single point of a strained bulk crystal, in our DFT code (1 atoms): 27 s on 16 vCPUs (AMD EPYC).", "r²SCAN single point, in our DFT code, 3 runs (25 to 55 atoms): 438 to 1,695 s each on 16 vCPUs (AMD EPYC, Intel Xeon).", "r²SCAN relaxation of one of the parted halves, in our DFT code, 2 runs (25 to 30 atoms): 26 to 88 s each on 16 vCPUs (AMD EPYC, Intel Xeon).", "PBEsol relaxation of a bulk crystal, in our DFT code (2 atoms): 18 s on 16 vCPUs (Intel Xeon).", "PBEsol relaxation of a bulk crystal, in our DFT code (1 atoms): 9 s on 8 vCPUs (AMD EPYC).", "PBEsol single point, in our DFT code, 3 runs (25 to 55 atoms): 237 to 965 s each on 16 vCPUs (AMD EPYC, Intel Xeon).", "RPBE relaxation of a bulk crystal, in our DFT code (2 atoms): 14 s on 16 vCPUs (Intel Xeon).", "RPBE relaxation of a bulk crystal, in our DFT code (1 atoms): 6 s on 8 vCPUs (AMD EPYC).", "RPBE single point, in our DFT code, 3 runs (25 to 55 atoms): 217 to 1,332 s each on 16 vCPUs (Intel Xeon).", "r²SCAN transmission in our DFT code (110 atoms): 44 s on one H100.", "PBEsol transmission in our DFT code (110 atoms): 40 s on one H100.", "LAK transmission in our DFT code (110 atoms): 70 s on one H100.", "PBEsol+SOC transmission in our DFT code (110 atoms): 174 s on one H100."]}